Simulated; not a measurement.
{"series": "Crystals of M(C14H28N3OS)2 (C14H28N3OS is CC(C)N(C(=O)N=C([S-])N(C(C)C)C(C)C)C(C)C)", "what_changes": "the metal M, or the crystal's form", "about": "These values are gathered from the members' own records, and the series may have further members that aren't given here. A pair of members is compared in the methods that have both. The methods disagree on it if two put it in opposite orders, each by more than any stated margin, and it's otherwise too close to tell if one is within that margin. Signs are counted likewise. A percentage is null where the mean size is within the margin. Agreement between methods doesn't show that they're right.", "quantities": [{"quantity": "the static energy of sublimation, in kJ/mol", "methods_and_checks": ["Plane-wave PAW DFT in VASP 6.6.1, at 520 eV, without spin–orbit coupling. rev-vdW-DF2 relaxed the crystal, with its cell and in its starting symmetry unless a mode at Γ proved clearly unstable, and the free molecule. r²SCAN-D4, r²SCAN+rVV10 and, in all but the dearest crystals, PBE0-D4 are single points on those structures. The compound is taken to stay this crystal and to evaporate whole: melting, other crystal forms, the loss of a ligand and decomposition weren't calculated, so a value doesn't show that it can be sublimed. In a check against measurements, rev-vdW-DF2 met our marks for enthalpies and temperatures, but missed our mark for changes between like compounds. They're mostly halides, carbonyls, cyclopentadienyls and β-diketonates, with no amide or alkoxide. Some vibrations, single points and gases' shapes were redone after its first scores. On 69 measured crystals the enthalpy's mean error was 13% in rev-vdW-DF2, 13% in r²SCAN-D4, 19% in r²SCAN+rVV10 and 11% in PBE0-D4, with biases of +8%, +3%, +17% and +3%. Part of that is the measurements', as two of one compound differ by 13% on average, in the 39 that have several. In rev-vdW-DF2 the change between 92 like pairs was off by 14 kJ/mol (81% of its mean size), with the right sign in 40 of the 53 changes of 10 kJ/mol or more. On 29, the kelvins at which a measured pressure is reached were off by 8%, 12%, 8% and 12%, in that order of methods, and the pressures by a mean 1.0, 1.6, 1.0 and 1.7 powers of ten. For the 16 metal-organics, hypothetical packings included, log10 of the calculated pressure over the measured one averaged +1.2, +1.9, +0.1 and +2.4, and 9 M(acac)3's entropies of sublimation were 12 to 20% too high, which r²SCAN+rVV10's high enthalpies offset. Hypothetical packings were off by 24% in 25 enthalpies and 15% in 6 temperatures, in rev-vdW-DF2. The worst temperature, ZrBr4's, was off by -44%."], "members": [{"member": "Ni(C14H28N3OS)2 in P2_1/c, COD 7024947", "rev-vdW-DF2": 196.8, "r²SCAN-D4": 172.5, "r²SCAN+rVV10": 199.1, "PBE0-D4": 166.6}, {"member": "Cu(C14H28N3OS)2 in P-1, COD 7024950", "note": "Free Cu(C14H28N3OS)2 has 2 modes under 15 cm⁻¹ in size. Unless it's only a group's turning, such a mode swings too far in the harmonic model, and each may overstate the pressure two to four times.", "rev-vdW-DF2": 209.0, "r²SCAN-D4": 186.0, "r²SCAN+rVV10": 216.7, "PBE0-D4": 174.3}, {"member": "Zn(C14H28N3OS)2 in P2_1, COD 4000727", "note": "Free Zn(C14H28N3OS)2 has 1 mode under 15 cm⁻¹ in size. Unless it's only a group's turning, such a mode swings too far in the harmonic model, and each may overstate the pressure two to four times.", "rev-vdW-DF2": 184.3, "r²SCAN-D4": 159.0, "r²SCAN+rVV10": 187.6, "PBE0-D4": 150.6}], "agreement": {"margin": 2.0, "all methods": {"on_each_member's_sign": {"agree": 3, "disagree": 0}, "on_each_pair's_order": {"agree": 3, "disagree": 0}}, "r²SCAN-D4 against rev-vdW-DF2": {"on_each_member's_sign": {"agree": 3, "disagree": 0}, "on_each_pair's_order": {"agree": 3, "disagree": 0}, "mean_difference": -24.2, "mean_absolute_difference_as_percent_of_the_mean_size": 12.3, "mean_absolute_difference_in_changes_between_members_as_percent_of_their_mean_size": 9.3}, "r²SCAN+rVV10 against rev-vdW-DF2": {"on_each_member's_sign": {"agree": 3, "disagree": 0}, "on_each_pair's_order": {"agree": 3, "disagree": 0}, "mean_difference": 4.43, "mean_absolute_difference_as_percent_of_the_mean_size": 2.3, "mean_absolute_difference_in_changes_between_members_as_percent_of_their_mean_size": 21.9}, "PBE0-D4 against rev-vdW-DF2": {"on_each_member's_sign": {"agree": 3, "disagree": 0}, "on_each_pair's_order": {"agree": 3, "disagree": 0}, "mean_difference": -32.9, "mean_absolute_difference_as_percent_of_the_mean_size": 16.7, "mean_absolute_difference_in_changes_between_members_as_percent_of_their_mean_size": 18.2}}}, {"quantity": "the temperature at which the crystal's vapour pressure is 133 Pa, in K", "methods_and_checks": ["Plane-wave PAW DFT in VASP 6.6.1, at 520 eV, without spin–orbit coupling. rev-vdW-DF2 relaxed the crystal, with its cell and in its starting symmetry unless a mode at Γ proved clearly unstable, and the free molecule. r²SCAN-D4, r²SCAN+rVV10 and, in all but the dearest crystals, PBE0-D4 are single points on those structures. The compound is taken to stay this crystal and to evaporate whole: melting, other crystal forms, the loss of a ligand and decomposition weren't calculated, so a value doesn't show that it can be sublimed. Every method shares rev-vdW-DF2's harmonic vibrations. The crystal has no thermal expansion or disorder, which overstates the entropy of sublimation and the pressure. The gas is ideal, with one conformer and any mirror image. Above its melting point the real pressure is the liquid's, which is lower. In a check against measurements, rev-vdW-DF2 met our marks for enthalpies and temperatures, but missed our mark for changes between like compounds. They're mostly halides, carbonyls, cyclopentadienyls and β-diketonates, with no amide or alkoxide. Some vibrations, single points and gases' shapes were redone after its first scores. On 69 measured crystals the enthalpy's mean error was 13% in rev-vdW-DF2, 13% in r²SCAN-D4, 19% in r²SCAN+rVV10 and 11% in PBE0-D4, with biases of +8%, +3%, +17% and +3%. Part of that is the measurements', as two of one compound differ by 13% on average, in the 39 that have several. In rev-vdW-DF2 the change between 92 like pairs was off by 14 kJ/mol (81% of its mean size), with the right sign in 40 of the 53 changes of 10 kJ/mol or more. On 29, the kelvins at which a measured pressure is reached were off by 8%, 12%, 8% and 12%, in that order of methods, and the pressures by a mean 1.0, 1.6, 1.0 and 1.7 powers of ten. For the 16 metal-organics, hypothetical packings included, log10 of the calculated pressure over the measured one averaged +1.2, +1.9, +0.1 and +2.4, and 9 M(acac)3's entropies of sublimation were 12 to 20% too high, which r²SCAN+rVV10's high enthalpies offset. Hypothetical packings were off by 24% in 25 enthalpies and 15% in 6 temperatures, in rev-vdW-DF2. The worst temperature, ZrBr4's, was off by -44%."], "members": [{"member": "Cu(C14H28N3OS)2 in P-1, COD 7024950", "note": "Free Cu(C14H28N3OS)2 has 2 modes under 15 cm⁻¹ in size. Unless it's only a group's turning, such a mode swings too far in the harmonic model, and each may overstate the pressure two to four times.", "rev-vdW-DF2": 555.0, "r²SCAN-D4": 492.0, "r²SCAN+rVV10": 576.0, "PBE0-D4": 460.0}, {"member": "Zn(C14H28N3OS)2 in P2_1, COD 4000727", "note": "Free Zn(C14H28N3OS)2 has 1 mode under 15 cm⁻¹ in size. Unless it's only a group's turning, such a mode swings too far in the harmonic model, and each may overstate the pressure two to four times.", "rev-vdW-DF2": 524.0, "r²SCAN-D4": 450.0, "r²SCAN+rVV10": 534.0, "PBE0-D4": 425.0}], "agreement": {"margin": 5.0, "all methods": {"on_each_member's_sign": {"agree": 2, "disagree": 0}, "on_each_pair's_order": {"agree": 1, "disagree": 0}}, "r²SCAN-D4 against rev-vdW-DF2": {"on_each_member's_sign": {"agree": 2, "disagree": 0}, "on_each_pair's_order": {"agree": 1, "disagree": 0}, "mean_difference": -68.5, "mean_absolute_difference_as_percent_of_the_mean_size": 12.7, "mean_absolute_difference_in_changes_between_members_as_percent_of_their_mean_size": 35.5}, "r²SCAN+rVV10 against rev-vdW-DF2": {"on_each_member's_sign": {"agree": 2, "disagree": 0}, "on_each_pair's_order": {"agree": 1, "disagree": 0}, "mean_difference": 15.5, "mean_absolute_difference_as_percent_of_the_mean_size": 2.9, "mean_absolute_difference_in_changes_between_members_as_percent_of_their_mean_size": 35.5}, "PBE0-D4 against rev-vdW-DF2": {"on_each_member's_sign": {"agree": 2, "disagree": 0}, "on_each_pair's_order": {"agree": 1, "disagree": 0}, "mean_difference": -97.0, "mean_absolute_difference_as_percent_of_the_mean_size": 18.0, "mean_absolute_difference_in_changes_between_members_as_percent_of_their_mean_size": 12.9}}}]}